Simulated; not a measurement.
{"material": "Ir on AlGaSb₂(001)", "family": "semiconductors under one contact", "design": {"semiconductor": "AlGaSb2", "face": "(001)", "contact": "Ir"}, "name": "Ir on AlGaSb₂(001)", "semiconductor": "AlGaSb2", "semiconductor_face": "(001)", "contact": "Ir", "contact_structure": "fcc", "contact_space_group": "Fm-3m", "spin": "none, so any magnetic order is left out", "terminating_element": null, "segregated_element": null, "method": "Periodic cells of alternating semiconductor and contact, each with two interfaces and its own orientation of the contact, which takes the strain. The learned potential PET-MAD chose each cell's endings and arrangement. Our DFT code then relaxed all but the semiconductor's middle in r²SCAN (PAW, 480 eV). A barrier joins r²SCAN's Fermi level to the bulk's HSE06 band edges through the electrostatic potential in that middle, with spin–orbit coupling in the valence edge. It and the interface energy are means of the cell's two interfaces. The interface energy is against the bulk semiconductor and the strained contact, whose strain energy is the learned potential's, at the chemical potentials given, which are in the middle of any range that is left free, and against the pure element for any added atoms. That with no reservoir has each cell at the potentials that favour it least, of those that the two crystals allow with the difference between the two mixed elements held as given. A relaxation has settled once its forces are under 0.12 eV/Å and the next step promises under 0.03 eV, or once they are under 0.35 eV/Å and two steps have gained under 0.03 eV.", "check_against_measurements": {"summary": "The calculated electron barriers were compared with 84 published values, for cleanly laid metals and a few silicides on 16 semiconductors, and their difference between two semiconductors under one contact was 0.42 eV off (root mean square), or 0.38 eV without two partly finished cases. Diamond, SiC, GaN and ZnO were then set aside, as their barriers had been 0.6 to 1.2 eV off in separate checks of changing the contact, and on the other eleven it was 0.30 eV off, against 0.58 eV for predicting none, with barriers that were 0.16 eV too low on average, and nearly 0.4 eV on ZnS, ZnTe and CdTe. The difference between two contacts on one III–V crystal was worse than predicting none, and so was that between two nitrides or other such compounds on Si or Ge. On Ge, counting a later comparison, six of the seven contacts that were calculated under 0.35 eV measure 0.49 to 0.60. The ordered alloys, InAs, GaSb, AlSb, AlP, BP, BAs, BeTe, CdSe, the polar faces of CdS, compound contacts on any of these but Si and Ge, hole barriers, interface energies and the effect of changing the face are unchecked.", "properties": {"electron barrier": {"bar": "missed, with an error in a change of 0.42 eV, against a bar of 0.40 and 1.50 for predicting no change, once two partly finished cases are counted", "least_change_taken_as_resolved": "0.45 eV"}}, "failed": {"a barrier's change between two contacts on one III–V crystal": "an error in a change of 0.22 eV, against a bar of 0.40 and 0.17 for predicting no change", "a barrier's change between two nitrides or other such compounds on Si or Ge": "an error in a change of 0.36 eV, against a bar of 0.40 and 0.26 for predicting no change"}}, "notes": ["every interface is clean and at 0 K; the search lets the outer 3 to 4 Å of each crystal mix, which for a reactive metal can take up most or all of the contact, as that may be only 11 Å thick", "the search is short and can miss the lowest arrangement, and the barriers have no image lowering or band bending", "the k-mesh is shifted to leave out the zone's centre, so states at a band's very edge aren't sampled; a negative barrier means that the Fermi level lies in the band, and its size is rough", "VASP supplied the band edges' small steps from the k-mesh to the true extrema, and the spin–orbit shift", "the two mixed elements' chemical potentials differ as the energies of formation of AlSb and GaSb do, or as nearly as the contact allows", "AlGaSb₂ is an ordered crystal, which stands for the alloy with equal parts", "a parent compound's calculated gap is 0.2 to 0.4 eV too narrow, so this crystal's is probably narrower than the real alloy's"], "caution": "Some of these results are doubtful; see the notes after them.", "electron_barrier_eV": 0.5, "hole_barrier_eV": 0.35, "hse06_band_gap_eV": 0.85, "interface_energy_J_per_m2": 0.12, "interface_energy_with_no_reservoir_J_per_m2": 0.24, "values_are": "means over the cells", "cells_without_a_result": 0, "barrier_standard_error_eV": 0.08, "barrier_standard_error_is": "from the 0.14 eV by which such a contact's cells usually scatter", "chemical_potentials_against_the_elements_eV": {"Al": -0.3, "Ga": -0.23, "Sb": -0.23, "Ir": 0.0}, "cells": [{"contact_face": "(100)", "contact_strains_percent": [1.4, 1.4], "area_angstrom2": 38.0, "formula": "Al11Ga9Ir33Sb16", "electron_barrier_eV": 0.45, "hole_barrier_eV": 0.4, "interface_energy_J_per_m2": -0.12, "rough_electron_barriers_at_the_semiconductors_upper_and_lower_faces_from_the_field_in_its_middle_eV": [0.34, 0.56], "k_mesh": [4, 4, 1], "largest_force_eV_per_angstrom": 0.094, "relaxation_settled": true, "thickest_mixed_layer_angstrom": 2.0, "contact_atoms": 33, "contact_atoms_over_3.6_angstrom_from_the_semiconductors": 15, "structure_from_the_learned_potential": {"lattice_angstrom": [[4.358, 4.358, 0.0], [-4.358, 4.358, 0.0], [-0.258, 3.265, 38.319]], "species": ["Ir", "Ir", "Ir", "Ir", "Ir", "Al", "Al", "Ir", "Al", "Ir", "Ir", "Sb", "Sb", "Ga", "Ga", "Sb", "Sb", "Al", "Al", "Sb", "Sb", "Ga", "Ga", "Sb", "Sb", "Al", "Al", "Sb", "Sb", "Ga", "Ga", "Sb", "Sb", "Al", "Al", "Sb", "Sb", "Sb", "Ga", "Ga", "Sb", "Ga", "Ir", "Ir", "Ir", "Ir", "Ir", "Al", "Al", "Ir", "Ir", "Ir", "Ir", "Ir", "Ir", "Ir", "Ir", "Ir", "Ir", "Ir", "Ir", "Ir", "Ir", "Ir", "Ir", "Ir", "Ir", "Ir", "Ir"], "cartesian_positions_angstrom": [[-3.144, 5.057, -13.876], [0.407, 6.846, -13.758], [-0.575, 4.211, -13.727], [-1.401, 1.631, -13.693], [2.077, 3.283, -13.672], [3.621, 4.389, -11.91], [0.852, 4.549, -11.746], [0.592, 2.097, -11.689], [-2.252, 4.344, -11.645], [-0.88, 6.346, -11.579], [2.203, 6.398, -10.962], [0.19, 6.566, -9.257], [-0.194, 2.213, -9.236], [0.003, 0.03, -7.704], [-0.004, 4.402, -7.692], [2.179, 4.358, -6.152], [-2.179, 4.358, -6.152], [2.179, 2.179, -4.608], [2.179, 6.537, -4.608], [0.0, 6.537, -3.064], [0.0, 2.179, -3.064], [0.0, 0.0, -1.532], [0.0, 4.358, -1.532], [2.179, 4.358, 0.0], [-2.179, 4.358, 0.0], [2.179, 2.179, 1.544], [2.179, 6.537, 1.544], [0.0, 6.537, 3.088], [0.0, 2.179, 3.088], [0.0, 0.0, 4.62], [0.0, 4.358, 4.62], [2.179, 4.358, 6.152], [-2.179, 4.358, 6.152], [2.187, 2.187, 7.713], [2.21, 6.532, 7.66], [-0.014, 1.923, 9.226], [0.051, 6.687, 9.24], [-0.216, 4.302, 10.814], [0.015, 8.606, 11.205], [1.345, 3.469, 12.875], [2.004, 6.445, 12.969], [-1.666, 5.042, 13.092], [0.22, 1.263, 13.246], [-0.589, 7.283, 13.355], [-0.839, 3.245, 14.879], [2.673, 4.782, 14.997], [-3.404, 4.019, 15.177], [0.162, 5.637, 15.174], [1.76, 2.261, 15.237], [1.864, 6.594, 16.93], [-1.618, 4.841, 16.959], [0.042, 1.358, 16.985], [-0.781, 7.456, 16.985], [0.958, 3.961, 16.991], [1.843, 2.211, 18.846], [-3.384, 3.987, 18.875], [0.099, 5.735, 18.864], [-0.759, 3.085, 18.878], [2.678, 4.851, 18.892], [0.075, 1.373, 20.801], [-0.754, 7.47, 20.751], [-1.656, 4.839, 20.774], [1.828, 6.591, 20.805], [0.97, 3.991, 20.783], [2.732, 4.826, 22.7], [1.825, 2.232, 22.64], [-3.364, 3.979, 22.744], [0.039, 5.762, 22.692], [-0.806, 3.097, 22.723]]}, "structure_relaxed_in_r2scan": {"lattice_angstrom": [[4.358, 4.358, 0.0], [-4.358, 4.358, 0.0], [-0.243, 3.239, 38.26]], "species": ["Ir", "Ir", "Ir", "Ir", "Ir", "Al", "Al", "Ir", "Al", "Ir", "Ir", "Sb", "Sb", "Ga", "Ga", "Sb", "Sb", "Al", "Al", "Sb", "Sb", "Ga", "Ga", "Sb", "Sb", "Al", "Al", "Sb", "Sb", "Ga", "Ga", "Sb", "Sb", "Al", "Al", "Sb", "Sb", "Sb", "Ga", "Ga", "Sb", "Ga", "Ir", "Ir", "Ir", "Ir", "Ir", "Al", "Al", "Ir", "Ir", "Ir", "Ir", "Ir", "Ir", "Ir", "Ir", "Ir", "Ir", "Ir", "Ir", "Ir", "Ir", "Ir", "Ir", "Ir", "Ir", "Ir", "Ir"], "cartesian_positions_angstrom": [[-3.161, 5.08, -13.82], [0.364, 6.876, -13.749], [-0.578, 4.25, -13.727], [-1.438, 1.668, -13.655], [2.061, 3.326, -13.644], [3.668, 4.37, -11.967], [0.845, 4.557, -11.751], [0.558, 2.121, -11.665], [-2.224, 4.298, -11.659], [-0.893, 6.347, -11.561], [2.212, 6.376, -10.905], [0.182, 6.553, -9.23], [-0.196, 2.233, -9.195], [0.001, 0.03, -7.702], [-0.004, 4.417, -7.67], [2.179, 4.358, -6.152], [-2.179, 4.358, -6.152], [2.179, 2.179, -4.608], [2.179, 6.537, -4.608], [0.0, 6.537, -3.064], [0.0, 2.179, -3.064], [0.0, 0.0, -1.532], [0.0, 4.358, -1.532], [2.179, 4.358, 0.0], [-2.179, 4.358, 0.0], [2.179, 2.179, 1.544], [2.179, 6.537, 1.544], [0.0, 6.537, 3.088], [0.0, 2.179, 3.088], [0.0, 0.0, 4.62], [0.0, 4.358, 4.62], [2.179, 4.358, 6.152], [-2.179, 4.358, 6.152], [2.194, 2.188, 7.708], [2.221, 6.529, 7.673], [0.004, 1.93, 9.244], [0.053, 6.706, 9.243], [-0.225, 4.32, 10.846], [0.029, 8.615, 11.192], [1.455, 3.39, 12.761], [2.001, 6.402, 12.955], [-1.67, 5.036, 13.144], [0.216, 1.296, 13.233], [-0.53, 7.267, 13.324], [-0.876, 3.198, 14.934], [2.685, 4.774, 15.006], [-3.416, 4.043, 15.177], [0.136, 5.632, 15.171], [1.731, 2.299, 15.205], [1.838, 6.605, 16.912], [-1.638, 4.871, 16.957], [0.03, 1.377, 16.964], [-0.798, 7.457, 16.967], [0.934, 3.968, 16.997], [1.826, 2.22, 18.856], [-3.411, 3.983, 18.853], [0.082, 5.745, 18.854], [-0.782, 3.093, 18.868], [2.676, 4.87, 18.874], [0.068, 1.372, 20.771], [-0.774, 7.471, 20.737], [-1.68, 4.849, 20.749], [1.814, 6.602, 20.791], [0.95, 3.997, 20.756], [2.701, 4.835, 22.661], [1.81, 2.241, 22.624], [-3.382, 3.992, 22.694], [0.029, 5.745, 22.656], [-0.809, 3.107, 22.683]]}}, {"contact_face": "(100)", "contact_strains_percent": [-0.6, -0.6], "area_angstrom2": 95.0, "formula": "Al26Ga21Ir82Sb41", "electron_barrier_eV": 0.57, "hole_barrier_eV": 0.28, "interface_energy_J_per_m2": 0.23, "rough_electron_barriers_at_the_semiconductors_upper_and_lower_faces_from_the_field_in_its_middle_eV": [0.72, 0.41], "depth_of_the_deepest_atom_whose_bonding_differs_from_the_bulks_angstrom": 4.6, "k_mesh": [4, 4, 1], "largest_force_eV_per_angstrom": 0.084, "relaxation_settled": true, "thickest_mixed_layer_angstrom": 1.7, "contact_atoms": 82, "contact_atoms_over_3.6_angstrom_from_the_semiconductors": 41, "structure_from_the_learned_potential": {"lattice_angstrom": [[4.358, 8.716, 0.0], [-8.716, 4.358, 0.0], [3.823, -0.729, 37.717]], "species": ["Ir", "Ir", "Ir", "Ir", "Ir", "Ir", "Ir", "Ir", "Ir", "Ir", "Ir", "Ir", "Ir", "Al", "Al", "Al", "Al", "Ir", "Ir", "Al", "Ir", "Ir", "Ir", "Ir", "Ir", "Sb", "Ir", "Sb", "Sb", "Sb", "Sb", "Sb", "Ga", "Ga", "Ga", "Ga", "Ga", "Sb", "Sb", "Sb", "Sb", "Sb", "Al", "Al", "Al", "Al", "Al", "Sb", "Sb", "Sb", "Sb", "Sb", "Ga", "Ga", "Ga", "Ga", "Ga", "Sb", "Sb", "Sb", "Sb", "Sb", "Al", "Al", "Al", "Al", "Al", "Sb", "Sb", "Sb", "Sb", "Sb", "Ga", "Ga", "Ga", "Ga", "Ga", "Sb", "Sb", "Sb", "Sb", "Sb", "Al", "Al", "Al", "Al", "Al", "Sb", "Sb", "Sb", "Sb", "Sb", "Ga", "Ga", "Ga", "Ga", "Sb", "Sb", "Ga", "Sb", "Sb", "Sb", "Al", "Al", "Ir", "Ir", "Ir", "Ir", "Ir", "Ir", "Ga", "Ir", "Ir", "Ir", "Al", "Al", "Al", "Al", "Ir", "Ir", "Ir", "Ir", "Ir", "Ir", "Ir", "Ir", "Ir", "Ir", "Ir", "Ir", "Ir", "Ir", "Ir", "Ir", "Ir", "Ir", "Ir", "Ir", "Ir", "Ir", "Ir", "Ir", "Ir", "Ir", "Ir", "Ir", "Ir", "Ir", "Ir", "Ir", "Ir", "Ir", "Ir", "Ir", "Ir", "Ir", "Ir", "Ir", "Ir", "Ir", "Ir", "Ir", "Ir", "Ir", "Ir", "Ir", "Ir", "Ir", "Ir", "Ir"], "cartesian_positions_angstrom": [[-1.965, 10.243, -13.605], [1.065, 7.847, -13.61], [1.34, 5.219, -13.578], [-1.274, 4.942, -13.52], [-4.27, 7.247, -13.518], [-7.018, 6.886, -13.524], [-1.56, 7.574, -13.531], [3.78, 8.173, -13.493], [-0.981, 2.213, -13.483], [0.741, 10.553, -13.483], [-4.672, 9.858, -13.447], [-6.63, 4.214, -13.432], [-3.999, 4.56, -13.383], [-2.354, 3.554, -11.707], [2.384, 9.226, -11.711], [-5.956, 8.457, -11.703], [-0.877, 11.28, -11.64], [-8.17, 5.436, -11.601], [0.189, 3.765, -11.574], [-2.729, 8.852, -11.621], [-5.476, 6.002, -11.526], [-2.728, 6.249, -11.508], [-3.5, 11.311, -11.527], [2.297, 6.62, -11.492], [-0.056, 8.785, -11.421], [-0.163, 6.246, -10.368], [-4.129, 4.134, -10.054], [-6.756, 4.196, -9.788], [0.816, 10.344, -9.399], [-0.52, 2.218, -9.422], [-4.143, 6.781, -9.382], [-4.922, 10.881, -9.36], [-4.31, 4.326, -7.631], [-4.373, 8.866, -7.663], [-0.027, -0.017, -7.716], [-0.03, 4.67, -7.859], [0.008, 8.173, -7.784], [-6.537, 4.358, -6.152], [2.179, 4.358, -6.152], [2.179, 8.716, -6.152], [-2.179, 4.358, -6.152], [-2.179, 8.716, -6.152], [-2.179, 10.896, -4.608], [-6.537, 6.537, -4.608], [2.179, 6.537, -4.608], [-2.179, 2.179, -4.608], [-2.179, 6.537, -4.608], [-4.358, 2.179, -3.064], [-4.358, 6.537, -3.064], [-4.358, 10.896, -3.064], [0.0, 2.179, -3.064], [0.0, 6.537, -3.064], [-4.358, 4.358, -1.532], [-4.358, 8.716, -1.532], [0.0, 0.0, -1.532], [0.0, 4.358, -1.532], [0.0, 8.716, -1.532], [-6.537, 4.358, 0.0], [2.179, 4.358, 0.0], [2.179, 8.716, 0.0], [-2.179, 4.358, 0.0], [-2.179, 8.716, 0.0], [-2.179, 10.896, 1.544], [-6.537, 6.537, 1.544], [2.179, 6.537, 1.544], [-2.179, 2.179, 1.544], [-2.179, 6.537, 1.544], [-4.358, 2.179, 3.088], [-4.358, 6.537, 3.088], [-4.358, 10.896, 3.088], [0.0, 2.179, 3.088], [0.0, 6.537, 3.088], [-4.358, 4.358, 4.62], [-4.358, 8.716, 4.62], [0.0, 0.0, 4.62], [0.0, 4.358, 4.62], [0.0, 8.716, 4.62], [-6.537, 4.358, 6.152], [2.179, 4.358, 6.152], [2.179, 8.716, 6.152], [-2.179, 4.358, 6.152], [-2.179, 8.716, 6.152], [-2.272, 10.898, 7.715], [-6.688, 6.516, 7.643], [2.226, 6.598, 7.794], [-1.978, 2.17, 7.683], [-2.142, 6.53, 7.692], [0.058, 10.776, 8.973], [-4.445, 6.412, 9.037], [0.06, 1.842, 9.36], [-0.003, 6.538, 9.311], [-4.317, 11.085, 9.518], [-5.21, 8.646, 10.31], [0.621, 4.178, 10.533], [-4.656, 4.167, 10.513], [-0.276, 8.852, 10.788], [2.043, 6.061, 12.371], [-2.784, 5.288, 12.356], [-3.955, 11.788, 12.476], [2.04, 9.611, 12.476], [-3.446, 8.648, 12.513], [-6.088, 6.05, 12.619], [-5.358, 3.105, 12.729], [-0.131, 3.805, 12.905], [-0.788, 9.283, 13.14], [-7.044, 4.212, 14.326], [-4.914, 10.107, 14.355], [-4.323, 4.663, 14.478], [-4.661, 7.369, 14.565], [-1.307, 2.234, 14.572], [0.69, 7.839, 14.571], [1.033, 5.302, 14.623], [-1.632, 4.943, 14.618], [-7.379, 7.013, 14.633], [-2.021, 7.498, 14.658], [-3.859, 2.081, 14.706], [3.452, 8.377, 14.716], [-2.406, 10.422, 14.716], [-0.811, 9.16, 16.244], [-5.829, 5.787, 16.436], [2.238, 6.858, 16.435], [-6.165, 8.517, 16.459], [0.213, 1.131, 16.48], [-5.514, 3.174, 16.46], [-2.806, 3.486, 16.506], [-3.512, 8.854, 16.492], [-3.18, 6.16, 16.514], [-0.482, 6.452, 16.512], [-0.167, 3.795, 16.53], [-3.83, 11.53, 16.525], [1.867, 9.491, 16.531], [0.69, 7.992, 18.365], [0.335, 10.688, 18.377], [-5.013, 10.012, 18.396], [3.374, 8.34, 18.433], [-1.314, 2.305, 18.429], [-1.655, 4.994, 18.457], [-1.98, 7.683, 18.37], [-2.29, 10.338, 18.373], [-7.031, 4.325, 18.4], [-7.323, 7.0, 18.419], [1.042, 5.306, 18.429], [-4.338, 4.648, 18.435], [-4.681, 7.313, 18.407], [1.878, 9.517, 20.334], [-2.814, 3.468, 20.374], [-3.803, 11.514, 20.328], [0.223, 1.144, 20.353], [-0.139, 3.814, 20.364], [-0.501, 6.508, 20.355], [-0.804, 9.17, 20.314], [-5.493, 3.144, 20.342], [-5.845, 5.822, 20.374], [-6.202, 8.509, 20.346], [2.188, 6.833, 20.35], [-3.161, 6.16, 20.352], [-3.512, 8.833, 20.326], [-1.282, 2.341, 22.316], [-1.673, 4.989, 22.305], [-6.998, 4.299, 22.305], [-7.365, 7.012, 22.363], [1.022, 5.316, 22.312], [0.662, 7.989, 22.29], [0.387, 10.671, 22.269], [-4.349, 4.637, 22.278], [-4.687, 7.341, 22.273], [-4.999, 10.031, 22.214], [3.375, 8.351, 22.265], [-2.006, 7.666, 22.305], [-2.286, 10.34, 22.286]]}, "structure_relaxed_in_r2scan": {"lattice_angstrom": [[4.358, 8.716, 0.0], [-8.716, 4.358, 0.0], [3.771, -0.736, 37.726]], "species": ["Ir", "Ir", "Ir", "Ir", "Ir", "Ir", "Ir", "Ir", "Ir", "Ir", "Ir", "Ir", "Ir", "Al", "Al", "Al", "Al", "Ir", "Ir", "Al", "Ir", "Ir", "Ir", "Ir", "Ir", "Sb", "Ir", "Sb", "Sb", "Sb", "Sb", "Sb", "Ga", "Ga", "Ga", "Ga", "Ga", "Sb", "Sb", "Sb", "Sb", "Sb", "Al", "Al", "Al", "Al", "Al", "Sb", "Sb", "Sb", "Sb", "Sb", "Ga", "Ga", "Ga", "Ga", "Ga", "Sb", "Sb", "Sb", "Sb", "Sb", "Al", "Al", "Al", "Al", "Al", "Sb", "Sb", "Sb", "Sb", "Sb", "Ga", "Ga", "Ga", "Ga", "Ga", "Sb", "Sb", "Sb", "Sb", "Sb", "Al", "Al", "Al", "Al", "Al", "Sb", "Sb", "Sb", "Sb", "Sb", "Ga", "Ga", "Ga", "Ga", "Sb", "Sb", "Ga", "Sb", "Sb", "Sb", "Al", "Al", "Ir", "Ir", "Ir", "Ir", "Ir", "Ir", "Ga", "Ir", "Ir", "Ir", "Al", "Al", "Al", "Al", "Ir", "Ir", "Ir", "Ir", "Ir", "Ir", "Ir", "Ir", "Ir", "Ir", "Ir", "Ir", "Ir", "Ir", "Ir", "Ir", "Ir", "Ir", "Ir", "Ir", "Ir", "Ir", "Ir", "Ir", "Ir", "Ir", "Ir", "Ir", "Ir", "Ir", "Ir", "Ir", "Ir", "Ir", "Ir", "Ir", "Ir", "Ir", "Ir", "Ir", "Ir", "Ir", "Ir", "Ir", "Ir", "Ir", "Ir", "Ir", "Ir", "Ir", "Ir", "Ir"], "cartesian_positions_angstrom": [[-1.867, 10.23, -13.582], [1.148, 7.853, -13.606], [1.422, 5.226, -13.603], [-1.229, 4.948, -13.547], [-4.192, 7.282, -13.526], [-6.947, 6.904, -13.561], [-1.504, 7.565, -13.541], [3.841, 8.186, -13.543], [-0.919, 2.242, -13.504], [0.836, 10.585, -13.508], [-4.607, 9.879, -13.499], [-6.568, 4.23, -13.475], [-3.919, 4.576, -13.494], [-2.335, 3.58, -11.707], [2.411, 9.085, -11.681], [-5.911, 8.46, -11.702], [-0.834, 11.436, -11.687], [-8.13, 5.429, -11.664], [0.248, 3.792, -11.616], [-2.767, 8.848, -11.645], [-5.43, 5.972, -11.575], [-2.691, 6.216, -11.499], [-3.441, 11.36, -11.542], [1.971, 6.507, -11.336], [-0.139, 8.918, -11.551], [-0.284, 6.294, -10.08], [-4.081, 4.148, -10.011], [-6.729, 4.244, -9.779], [0.764, 10.338, -9.462], [-0.546, 2.194, -9.518], [-4.158, 6.807, -9.413], [-4.952, 10.881, -9.433], [-4.317, 4.409, -7.611], [-4.378, 8.918, -7.68], [-0.022, -0.06, -7.723], [-0.039, 4.491, -7.865], [-0.002, 8.289, -7.782], [-6.537, 4.358, -6.152], [2.179, 4.358, -6.152], [2.179, 8.716, -6.152], [-2.179, 4.358, -6.152], [-2.179, 8.716, -6.152], [-2.179, 10.896, -4.608], [-6.537, 6.537, -4.608], [2.179, 6.537, -4.608], [-2.179, 2.179, -4.608], [-2.179, 6.537, -4.608], [-4.358, 2.179, -3.064], [-4.358, 6.537, -3.064], [-4.358, 10.896, -3.064], [0.0, 2.179, -3.064], [0.0, 6.537, -3.064], [-4.358, 4.358, -1.532], [-4.358, 8.716, -1.532], [0.0, 0.0, -1.532], [0.0, 4.358, -1.532], [0.0, 8.716, -1.532], [-6.537, 4.358, 0.0], [2.179, 4.358, 0.0], [2.179, 8.716, 0.0], [-2.179, 4.358, 0.0], [-2.179, 8.716, 0.0], [-2.179, 10.896, 1.544], [-6.537, 6.537, 1.544], [2.179, 6.537, 1.544], [-2.179, 2.179, 1.544], [-2.179, 6.537, 1.544], [-4.358, 2.179, 3.088], [-4.358, 6.537, 3.088], [-4.358, 10.896, 3.088], [0.0, 2.179, 3.088], [0.0, 6.537, 3.088], [-4.358, 4.358, 4.62], [-4.358, 8.716, 4.62], [0.0, 0.0, 4.62], [0.0, 4.358, 4.62], [0.0, 8.716, 4.62], [-6.537, 4.358, 6.152], [2.179, 4.358, 6.152], [2.179, 8.716, 6.152], [-2.179, 4.358, 6.152], [-2.179, 8.716, 6.152], [-2.273, 10.893, 7.71], [-6.706, 6.524, 7.642], [2.236, 6.592, 7.798], [-1.987, 2.169, 7.658], [-2.182, 6.539, 7.686], [0.058, 10.757, 8.959], [-4.475, 6.403, 9.073], [0.018, 1.827, 9.355], [-0.03, 6.58, 9.316], [-4.31, 11.08, 9.523], [-4.979, 8.651, 10.418], [0.021, 4.19, 10.489], [-4.611, 4.132, 10.51], [-0.27, 8.882, 10.809], [2.052, 5.848, 12.258], [-2.721, 5.27, 12.317], [-4.037, 11.766, 12.611], [2.036, 9.565, 12.531], [-3.348, 8.54, 12.563], [-6.053, 6.058, 12.639], [-5.38, 3.117, 12.731], [-0.151, 3.78, 12.956], [-0.782, 9.287, 13.171], [-7.027, 4.262, 14.391], [-4.932, 10.025, 14.339], [-4.3, 4.675, 14.485], [-4.667, 7.361, 14.602], [-1.307, 2.26, 14.62], [0.746, 7.835, 14.57], [1.041, 5.298, 14.608], [-1.623, 4.958, 14.64], [-7.367, 7.001, 14.666], [-1.986, 7.49, 14.698], [-3.85, 2.109, 14.692], [3.452, 8.402, 14.739], [-2.419, 10.438, 14.704], [-0.803, 9.188, 16.217], [-5.802, 5.794, 16.448], [2.256, 6.861, 16.45], [-6.154, 8.541, 16.466], [0.219, 1.127, 16.506], [-5.494, 3.164, 16.494], [-2.798, 3.492, 16.516], [-3.498, 8.872, 16.501], [-3.176, 6.16, 16.529], [-0.463, 6.479, 16.539], [-0.155, 3.81, 16.514], [-3.813, 11.539, 16.526], [1.862, 9.496, 16.553], [0.713, 7.99, 18.385], [0.366, 10.704, 18.414], [-4.994, 10.018, 18.406], [3.385, 8.346, 18.421], [-1.287, 2.305, 18.43], [-1.639, 5.006, 18.446], [-1.971, 7.68, 18.388], [-2.274, 10.332, 18.386], [-7.016, 4.325, 18.424], [-7.31, 7.007, 18.432], [1.061, 5.309, 18.445], [-4.331, 4.648, 18.434], [-4.668, 7.327, 18.406], [1.901, 9.518, 20.34], [-2.802, 3.468, 20.374], [-3.8, 11.506, 20.328], [0.232, 1.144, 20.351], [-0.135, 3.817, 20.359], [-0.483, 6.505, 20.348], [-0.793, 9.172, 20.318], [-5.485, 3.159, 20.334], [-5.829, 5.827, 20.367], [-6.182, 8.514, 20.348], [2.208, 6.842, 20.354], [-3.148, 6.161, 20.344], [-3.5, 8.838, 20.328], [-1.269, 2.325, 22.302], [-1.653, 4.999, 22.289], [-6.984, 4.303, 22.301], [-7.34, 7.006, 22.315], [1.026, 5.322, 22.298], [0.691, 7.993, 22.275], [0.409, 10.667, 22.276], [-4.326, 4.643, 22.27], [-4.67, 7.343, 22.273], [-4.997, 10.033, 22.224], [3.401, 8.341, 22.276], [-1.988, 7.677, 22.286], [-2.27, 10.346, 22.282]]}}, {"contact_face": "(100)", "contact_strains_percent": [-0.6, -0.6], "area_angstrom2": 95.0, "formula": "Al27Ga20Ir87Sb44", "electron_barrier_eV": 0.48, "hole_barrier_eV": 0.37, "interface_energy_J_per_m2": 0.24, "k_mesh": [4, 4, 1], "largest_force_eV_per_angstrom": 0.044, "relaxation_settled": true, "thickest_mixed_layer_angstrom": 3.3, "contact_atoms": 87, "contact_atoms_over_3.6_angstrom_from_the_semiconductors": 46, "structure_from_the_learned_potential": {"lattice_angstrom": [[4.358, 8.716, 0.0], [-8.716, 4.358, 0.0], [-3.889, 1.98, 39.477]], "species": ["Ir", "Ir", "Ir", "Ir", "Ir", "Ir", "Ir", "Ir", "Ir", "Ir", "Ir", "Ir", "Ir", "Al", "Ir", "Ir", "Ir", "Ir", "Ir", "Ir", "Ir", "Ir", "Ir", "Ir", "Ir", "Sb", "Al", "Al", "Al", "Al", "Sb", "Sb", "Sb", "Al", "Sb", "Sb", "Sb", "Sb", "Sb", "Ga", "Ga", "Ga", "Ga", "Ga", "Sb", "Sb", "Sb", "Sb", "Sb", "Al", "Al", "Al", "Al", "Al", "Sb", "Sb", "Sb", "Sb", "Sb", "Ga", "Ga", "Ga", "Ga", "Ga", "Sb", "Sb", "Sb", "Sb", "Sb", "Al", "Al", "Al", "Al", "Al", "Sb", "Sb", "Sb", "Sb", "Sb", "Ga", "Ga", "Ga", "Ga", "Ga", "Sb", "Sb", "Sb", "Sb", "Sb", "Al", "Al", "Al", "Al", "Al", "Sb", "Sb", "Sb", "Sb", "Sb", "Ga", "Ga", "Ga", "Ga", "Ir", "Sb", "Ir", "Sb", "Sb", "Al", "Sb", "Ga", "Al", "Sb", "Ir", "Ir", "Ir", "Ir", "Ir", "Ir", "Ir", "Ir", "Ir", "Al", "Al", "Al", "Al", "Ir", "Ir", "Ir", "Ir", "Ir", "Ir", "Ir", "Ir", "Ir", "Ir", "Ir", "Ir", "Ir", "Ir", "Ir", "Ir", "Ir", "Ir", "Ir", "Ir", "Ir", "Ir", "Ir", "Ir", "Ir", "Ir", "Ir", "Ir", "Ir", "Ir", "Ir", "Ir", "Ir", "Ir", "Ir", "Ir", "Ir", "Ir", "Ir", "Ir", "Ir", "Ir", "Ir", "Ir", "Ir", "Ir", "Ir", "Ir", "Ir", "Ir", "Ir", "Ir"], "cartesian_positions_angstrom": [[-1.529, 2.556, -15.282], [-6.548, 5.822, -15.256], [-0.543, 6.183, -15.244], [1.805, 7.518, -15.256], [-1.918, 8.538, -15.217], [-5.262, 3.49, -15.238], [0.781, 3.845, -15.216], [-4.242, 7.209, -15.2], [0.48, 9.89, -15.225], [-2.866, 4.838, -15.196], [4.171, 8.843, -15.208], [-3.223, 10.891, -15.182], [-5.567, 9.541, -15.182], [0.275, 1.992, -13.482], [-4.706, 5.314, -13.358], [0.005, 8.064, -13.363], [-2.342, 6.696, -13.334], [-3.35, 3.009, -13.355], [2.402, 9.483, -13.362], [1.237, 5.665, -13.321], [-1.39, 10.398, -13.285], [3.585, 7.032, -13.283], [-6.196, 7.586, -13.227], [-7.086, 4.11, -13.154], [-3.774, 9.017, -13.082], [-0.964, 4.972, -12.012], [-5.024, 3.432, -11.625], [-4.108, 6.92, -11.654], [-3.354, 11.037, -11.638], [-6.724, 5.91, -11.396], [1.819, 7.886, -11.387], [-1.66, 8.51, -11.369], [-5.88, 9.313, -11.292], [-1.93, 2.324, -11.441], [-0.051, 2.12, -9.45], [-0.551, 10.982, -9.112], [-0.067, 6.411, -9.332], [-4.742, 6.483, -9.181], [-3.53, 10.892, -9.015], [-4.356, 4.379, -7.638], [-4.34, 8.649, -7.705], [0.018, 0.061, -7.74], [0.009, 4.287, -7.777], [-0.036, 8.571, -7.734], [-6.537, 4.358, -6.152], [2.179, 4.358, -6.152], [2.179, 8.716, -6.152], [-2.179, 4.358, -6.152], [-2.179, 8.716, -6.152], [-2.179, 10.896, -4.608], [-6.537, 6.537, -4.608], [2.179, 6.537, -4.608], [-2.179, 2.179, -4.608], [-2.179, 6.537, -4.608], [-4.358, 2.179, -3.064], [-4.358, 6.537, -3.064], [-4.358, 10.896, -3.064], [0.0, 2.179, -3.064], [0.0, 6.537, -3.064], [-4.358, 4.358, -1.532], [-4.358, 8.716, -1.532], [0.0, 0.0, -1.532], [0.0, 4.358, -1.532], [0.0, 8.716, -1.532], [-6.537, 4.358, 0.0], [2.179, 4.358, 0.0], [2.179, 8.716, 0.0], [-2.179, 4.358, 0.0], [-2.179, 8.716, 0.0], [-2.179, 10.896, 1.544], [-6.537, 6.537, 1.544], [2.179, 6.537, 1.544], [-2.179, 2.179, 1.544], [-2.179, 6.537, 1.544], [-4.358, 2.179, 3.088], [-4.358, 6.537, 3.088], [-4.358, 10.896, 3.088], [0.0, 2.179, 3.088], [0.0, 6.537, 3.088], [-4.358, 4.358, 4.62], [-4.358, 8.716, 4.62], [0.0, 0.0, 4.62], [0.0, 4.358, 4.62], [0.0, 8.716, 4.62], [-6.537, 4.358, 6.152], [2.179, 4.358, 6.152], [2.179, 8.716, 6.152], [-2.179, 4.358, 6.152], [-2.179, 8.716, 6.152], [-2.126, 10.891, 7.675], [-6.635, 6.557, 7.783], [2.244, 6.529, 7.658], [-2.047, 2.12, 7.765], [-2.275, 6.576, 7.656], [-4.292, 10.24, 9.089], [-0.038, 6.624, 9.042], [-4.421, 7.169, 9.218], [-4.287, 2.312, 9.206], [0.026, 1.913, 9.566], [-0.725, 4.384, 10.26], [-3.234, 4.504, 10.493], [-0.202, 8.795, 10.548], [-4.243, 11.313, 11.482], [-4.769, 6.137, 11.565], [1.9, 8.381, 12.143], [-0.012, 0.674, 12.269], [-6.172, 3.922, 12.28], [0.556, 5.075, 12.648], [-6.868, 6.664, 12.736], [-1.812, 2.762, 12.752], [-4.467, 8.312, 12.746], [-2.894, 5.933, 12.944], [-1.02, 9.107, 13.176], [3.016, 6.13, 13.271], [1.156, 9.993, 14.314], [0.709, 7.203, 14.344], [0.208, 3.008, 14.448], [-4.942, 6.338, 14.517], [-1.438, 11.342, 14.576], [-1.285, 5.268, 14.599], [-7.247, 4.935, 14.621], [-2.593, 7.696, 14.628], [3.415, 8.256, 14.646], [-3.706, 10.083, 14.69], [-3.582, 3.926, 14.823], [-6.295, 8.586, 14.826], [2.952, 6.192, 16.334], [-3.385, 11.848, 16.504], [-0.402, 1.159, 16.515], [-5.438, 4.498, 16.528], [-1.734, 3.453, 16.523], [-4.41, 8.149, 16.521], [-0.748, 7.162, 16.535], [0.592, 4.804, 16.516], [-6.782, 6.783, 16.542], [-3.098, 5.85, 16.541], [1.582, 8.531, 16.528], [-2.042, 9.509, 16.586], [-4.11, 2.113, 16.634], [1.121, 6.638, 18.387], [-0.23, 8.983, 18.481], [-2.577, 7.671, 18.49], [-3.953, 10.016, 18.377], [3.449, 8.002, 18.394], [-2.231, 1.628, 18.426], [-3.578, 3.961, 18.452], [-1.586, 11.37, 18.465], [-7.289, 4.978, 18.498], [0.124, 2.999, 18.466], [-1.271, 5.321, 18.45], [-4.923, 6.317, 18.454], [-6.261, 8.676, 18.406], [1.612, 8.5, 20.384], [-4.102, 2.138, 20.396], [-2.103, 9.519, 20.386], [-3.437, 11.852, 20.391], [-0.396, 1.124, 20.37], [-1.74, 3.463, 20.405], [-3.083, 5.806, 20.389], [-5.435, 4.5, 20.378], [-6.779, 6.86, 20.375], [0.587, 4.838, 20.401], [-0.729, 7.157, 20.368], [-4.437, 8.172, 20.387], [2.955, 6.162, 20.346], [-2.254, 1.614, 22.322], [-3.583, 3.971, 22.34], [-1.576, 11.358, 22.332], [-7.291, 4.993, 22.311], [0.107, 2.97, 22.31], [-1.248, 5.331, 22.35], [-2.569, 7.675, 22.307], [-4.921, 6.347, 22.336], [-6.284, 8.681, 22.325], [1.096, 6.664, 22.341], [-0.228, 8.993, 22.315], [-3.94, 10.022, 22.324], [3.441, 7.995, 22.332]]}, "structure_relaxed_in_r2scan": {"lattice_angstrom": [[4.358, 8.716, 0.0], [-8.716, 4.358, 0.0], [-3.919, 1.975, 39.458]], "species": ["Ir", "Ir", "Ir", "Ir", "Ir", "Ir", "Ir", "Ir", "Ir", "Ir", "Ir", "Ir", "Ir", "Al", "Ir", "Ir", "Ir", "Ir", "Ir", "Ir", "Ir", "Ir", "Ir", "Ir", "Ir", "Sb", "Al", "Al", "Al", "Al", "Sb", "Sb", "Sb", "Al", "Sb", "Sb", "Sb", "Sb", "Sb", "Ga", "Ga", "Ga", "Ga", "Ga", "Sb", "Sb", "Sb", "Sb", "Sb", "Al", "Al", "Al", "Al", "Al", "Sb", "Sb", "Sb", "Sb", "Sb", "Ga", "Ga", "Ga", "Ga", "Ga", "Sb", "Sb", "Sb", "Sb", "Sb", "Al", "Al", "Al", "Al", "Al", "Sb", "Sb", "Sb", "Sb", "Sb", "Ga", "Ga", "Ga", "Ga", "Ga", "Sb", "Sb", "Sb", "Sb", "Sb", "Al", "Al", "Al", "Al", "Al", "Sb", "Sb", "Sb", "Sb", "Sb", "Ga", "Ga", "Ga", "Ga", "Ir", "Sb", "Ir", "Sb", "Sb", "Al", "Sb", "Ga", "Al", "Sb", "Ir", "Ir", "Ir", "Ir", "Ir", "Ir", "Ir", "Ir", "Ir", "Al", "Al", "Al", "Al", "Ir", "Ir", "Ir", "Ir", "Ir", "Ir", "Ir", "Ir", "Ir", "Ir", "Ir", "Ir", "Ir", "Ir", "Ir", "Ir", "Ir", "Ir", "Ir", "Ir", "Ir", "Ir", "Ir", "Ir", "Ir", "Ir", "Ir", "Ir", "Ir", "Ir", "Ir", "Ir", "Ir", "Ir", "Ir", "Ir", "Ir", "Ir", "Ir", "Ir", "Ir", "Ir", "Ir", "Ir", "Ir", "Ir", "Ir", "Ir", "Ir", "Ir", "Ir", "Ir"], "cartesian_positions_angstrom": [[-1.514, 2.566, -15.276], [-6.535, 5.841, -15.25], [-0.521, 6.19, -15.247], [1.817, 7.53, -15.241], [-1.885, 8.551, -15.223], [-5.229, 3.494, -15.243], [0.798, 3.85, -15.222], [-4.22, 7.204, -15.214], [0.505, 9.904, -15.225], [-2.869, 4.849, -15.206], [4.181, 8.855, -15.22], [-3.203, 10.895, -15.202], [-5.562, 9.538, -15.185], [0.29, 1.981, -13.474], [-4.7, 5.32, -13.354], [0.013, 8.072, -13.373], [-2.337, 6.702, -13.337], [-3.337, 3.028, -13.337], [2.393, 9.49, -13.375], [1.274, 5.685, -13.308], [-1.37, 10.394, -13.312], [3.629, 7.061, -13.325], [-6.179, 7.601, -13.232], [-7.068, 4.087, -13.159], [-3.766, 9.036, -13.068], [-0.932, 5.008, -11.987], [-5.027, 3.429, -11.631], [-4.092, 6.919, -11.642], [-3.344, 11.044, -11.623], [-6.736, 5.905, -11.418], [1.864, 7.867, -11.404], [-1.66, 8.519, -11.386], [-5.869, 9.301, -11.286], [-1.88, 2.361, -11.47], [-0.063, 2.117, -9.463], [-0.618, 10.97, -9.094], [-0.082, 6.374, -9.321], [-4.751, 6.485, -9.176], [-3.562, 10.911, -8.993], [-4.357, 4.368, -7.631], [-4.344, 8.662, -7.687], [0.014, 0.081, -7.722], [0.005, 4.257, -7.759], [-0.044, 8.563, -7.737], [-6.537, 4.358, -6.152], [2.179, 4.358, -6.152], [2.179, 8.716, -6.152], [-2.179, 4.358, -6.152], [-2.179, 8.716, -6.152], [-2.179, 10.896, -4.608], [-6.537, 6.537, -4.608], [2.179, 6.537, -4.608], [-2.179, 2.179, -4.608], [-2.179, 6.537, -4.608], [-4.358, 2.179, -3.064], [-4.358, 6.537, -3.064], [-4.358, 10.896, -3.064], [0.0, 2.179, -3.064], [0.0, 6.537, -3.064], [-4.358, 4.358, -1.532], [-4.358, 8.716, -1.532], [0.0, 0.0, -1.532], [0.0, 4.358, -1.532], [0.0, 8.716, -1.532], [-6.537, 4.358, 0.0], [2.179, 4.358, 0.0], [2.179, 8.716, 0.0], [-2.179, 4.358, 0.0], [-2.179, 8.716, 0.0], [-2.179, 10.896, 1.544], [-6.537, 6.537, 1.544], [2.179, 6.537, 1.544], [-2.179, 2.179, 1.544], [-2.179, 6.537, 1.544], [-4.358, 2.179, 3.088], [-4.358, 6.537, 3.088], [-4.358, 10.896, 3.088], [0.0, 2.179, 3.088], [0.0, 6.537, 3.088], [-4.358, 4.358, 4.62], [-4.358, 8.716, 4.62], [0.0, 0.0, 4.62], [0.0, 4.358, 4.62], [0.0, 8.716, 4.62], [-6.537, 4.358, 6.152], [2.179, 4.358, 6.152], [2.179, 8.716, 6.152], [-2.179, 4.358, 6.152], [-2.179, 8.716, 6.152], [-2.12, 10.883, 7.677], [-6.628, 6.566, 7.779], [2.222, 6.534, 7.658], [-2.066, 2.11, 7.771], [-2.262, 6.583, 7.667], [-4.302, 10.24, 9.087], [-0.033, 6.675, 9.074], [-4.416, 7.215, 9.226], [-4.292, 2.285, 9.234], [0.029, 1.95, 9.541], [-0.72, 4.419, 10.24], [-3.238, 4.49, 10.474], [-0.121, 8.798, 10.658], [-4.218, 11.353, 11.484], [-4.764, 6.13, 11.54], [2.022, 8.418, 12.209], [0.095, 0.786, 12.014], [-6.164, 3.929, 12.268], [0.55, 5.078, 12.652], [-6.817, 6.696, 12.775], [-1.766, 2.76, 12.687], [-4.47, 8.278, 12.764], [-2.912, 5.917, 12.946], [-0.95, 9.06, 13.259], [3.048, 6.097, 13.246], [1.284, 9.994, 14.356], [0.771, 7.171, 14.387], [0.184, 3.008, 14.438], [-4.949, 6.312, 14.518], [-1.433, 11.345, 14.557], [-1.283, 5.304, 14.613], [-7.264, 4.934, 14.615], [-2.64, 7.692, 14.652], [3.44, 8.175, 14.692], [-3.702, 10.079, 14.668], [-3.595, 3.928, 14.788], [-6.295, 8.585, 14.826], [2.934, 6.163, 16.418], [-3.407, 11.83, 16.509], [-0.422, 1.158, 16.497], [-5.472, 4.494, 16.532], [-1.767, 3.447, 16.516], [-4.441, 8.159, 16.553], [-0.764, 7.167, 16.524], [0.579, 4.81, 16.528], [-6.801, 6.797, 16.554], [-3.105, 5.843, 16.546], [1.561, 8.527, 16.571], [-2.069, 9.512, 16.6], [-4.12, 2.117, 16.632], [1.11, 6.636, 18.408], [-0.244, 8.992, 18.48], [-2.599, 7.668, 18.477], [-3.96, 10.026, 18.401], [3.436, 8.01, 18.417], [-2.232, 1.636, 18.419], [-3.596, 3.964, 18.461], [-1.595, 11.357, 18.465], [-7.3, 4.974, 18.473], [0.092, 3.002, 18.456], [-1.28, 5.329, 18.437], [-4.938, 6.321, 18.457], [-6.288, 8.671, 18.43], [1.599, 8.503, 20.365], [-4.11, 2.135, 20.389], [-2.114, 9.507, 20.381], [-3.442, 11.848, 20.382], [-0.41, 1.119, 20.369], [-1.75, 3.463, 20.401], [-3.096, 5.805, 20.383], [-5.453, 4.499, 20.382], [-6.791, 6.855, 20.367], [0.569, 4.836, 20.39], [-0.742, 7.16, 20.371], [-4.445, 8.163, 20.39], [2.936, 6.161, 20.342], [-2.274, 1.62, 22.324], [-3.601, 3.98, 22.331], [-1.592, 11.351, 22.32], [-7.309, 4.996, 22.299], [0.095, 2.972, 22.299], [-1.264, 5.329, 22.333], [-2.584, 7.684, 22.307], [-4.941, 6.337, 22.329], [-6.292, 8.684, 22.319], [1.085, 6.655, 22.325], [-0.242, 8.982, 22.305], [-3.964, 10.024, 22.315], [3.423, 7.994, 22.305]]}}], "notes_on_the_results": {"notes": ["in all of its cells the two crystals have mixed, so the interface isn't abrupt: the barrier there is that of the mixed layer found, and not of the contact's own crystal and face, and the interface energy includes the heat of that reaction, as far as this thin cell and short search let it go", "the search could add or remove atoms at the chemical potentials given, as if from a reservoir, and the interface energy includes what that gained; had the two crystals been their only source, with pure elements left over or the alloy's proportions shifted, the same cells would give 0.24 J/m², or less if those elements reacted in turn", "along (001) this ordered alloy is a stack of pure planes, and the search tried only three of each face's four endings, so which parent compound's layer meets the contact, and a surplus of up to a plane, may come from that limit or from only a slight preference"]}, "run_times": ["structure search with the learned potential PET-MAD, 3 runs (69 to 178 atoms): 657 to 1,346 s each on 16 vCPUs (AMD EPYC).", "r²SCAN relaxation in our DFT code, 3 runs (69 to 178 atoms): 56 to 729 s each on 16 vCPUs (AMD EPYC).", "r²SCAN single point in our DFT code (69 atoms): 138 s on 16 vCPUs (AMD EPYC).", "r²SCAN single point in our DFT code, 2 runs (170 to 178 atoms): 268 to 282 s each on 60 vCPUs (AMD EPYC)."]}